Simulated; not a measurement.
{"formula": "IrSn4", "space_group": "I4_1/acd", "property": "Bader charges", "method": {"name": "r²SCAN, with Bader's analysis of the density", "program": "our DFT code", "known_error": "In our tests on over 100 crystals, our DFT code's and VASP's mean charges of an element differed by 0.01 e in the median, and by about 0.3 e at most, in perchlorates, where our DFT code's match a calculation with all the electrons."}, "notes": ["A Bader charge is not an oxidation state: in a salt it's usually smaller, and in an alloy it also counts how the atoms share the space.", "Our own script averages the atoms' charges, and gives any maximum of the density on a bond between two like atoms of a non-metal or metalloid to those atoms.", "Electrons between the atoms, as in an electride, count as an atom's unless the density has a maximum there.", "The values leave out spin–orbit coupling.", "The remaining notes are on the crystal's structure and ground state.", "A real form can lie above another if it is made at high pressure or temperature. DFT can also misrank two forms, as r²SCAN puts rutile above anatase, and hcp Co above bcc.", "r²SCAN puts grey tin, the reference for Sn, about 0.1 eV per atom too far below white tin, the metal (against the real difference in Mehl et al., arXiv:2010.07168). So a metal's formation energy can be about 0.1 eV too high for each Sn atom, as our fit to measured intermetallics also finds, with a wide scatter. That changes its energy above the hull only where elemental Sn is a competing phase."], "caution": "The crystal's structure or ground state is in some doubt; see the notes after the results.", "values": {"mean_charges_e": {"Ir": -1.32, "Sn": 0.33}, "mean_basin_volumes_Å3": {"Ir": 23.1, "Sn": 23.2}}, "structure": {"origin_choice": 2, "cell": {"a": 6.331, "c": 23.149}, "sites": [["Ir", "8b", 0, 0.25, 0.125], ["Sn", "32g", 0.1767, 0.0743, 0.4386]], "relaxed_in": "r²SCAN", "starting_structure": "a measured one from the Crystallography Open Database"}, "ground_state": {"method": "r²SCAN", "program": "our DFT code", "energy_above_hull_meV_per_atom": 29, "magnetic_order": "none"}, "notes_on_the_results": {"notes": ["The remaining notes are on the crystal's structure and ground state.", "Another structure of this formula, one built by analogy with a form of RhSn₄, in space group P3_121, lies 16 meV per atom below the crystal."]}, "run_times": {"this_property": ["Our DFT code, r²SCAN single point with Bader charges (20 atoms, 243 k-points): 17 s on 16 vCPUs (AMD EPYC)."]}}